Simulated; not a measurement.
{"formula": "C6H10N4O6", "space_group": "C2/c", "property": "effective masses", "method": {"name": "r²SCAN+rVV10 without spin–orbit coupling or phonons, as the bare bands' conductivity masses, averaged over each edge's carriers at 300 K", "program": "The DFT code and BoltzTraP2 26.3.1"}, "notes": ["A carrier's mass is the harmonic mean over directions.", "The distance to the next band is the least at one k-point, among the states within 0.1 eV of the edge.", "A density-of-states mass gives the effective density of states at 300 K, and can lie under the conductivity mass where a band isn't parabolic.", "Values are capped at 50 mₑ. A heavier mass is only rough, and the interpolation's noise can make it far too light.", "Coordinates of k are in the reciprocal axes of the conventional cell.", "The remaining notes are on the crystal's structure and ground state.", "In a crystal of molecules, the gap in r²SCAN+rVV10 was typically 35 to 45% narrower than by G₀W₀ in our tests."], "caution": "Some of these results are doubtful; see the notes after them.", "values": {"electron_mass_mₑ": 20, "electron_masses_by_direction_mₑ": {"at 2° from c": 11, "along b": 26, "at 2° from the normal to the bc plane": 44}, "electron_density_of_states_mass_mₑ": 14, "effective_density_of_conduction_states_at_300_K_per_cm3": 1.3e+21, "conduction_bottom_at": "near k = (0.49, 0, 0.41)", "distance_to_the_next_conduction_band_eV": 0.0, "hole_mass_mₑ": 10, "hole_masses_by_direction_mₑ": {"at 7° from the normal to the ab plane": 4.3, "along b": 20, "at 7° from a": "over 50"}, "hole_density_of_states_mass_mₑ": 15, "effective_density_of_valence_states_at_300_K_per_cm3": 1.4e+21, "valence_top_at": "near k = (0.78, 0.05, −0.39)", "distance_to_the_next_valence_band_eV": 0.0}, "structure": {"cell": {"a": 15.716, "b": 9.587, "c": 7.029, "beta": 114.22}, "sites": [["C", "4e", 0, 0.0396, 0.25], ["C", "4e", 0, 0.3301, 0.25], ["C", "8f", 0.0666, 0.2557, 0.4114], ["C", "8f", 0.0683, 0.1112, 0.4133], ["H", "4e", 0, 0.443, 0.25], ["H", "4e", 0, 0.9267, 0.25], ["H", "8f", 0.1217, 0.0552, 0.54], ["H", "8f", 0.1198, 0.34, 0.7118], ["H", "8f", 0.1423, 0.4337, 0.5387], ["H", "8f", 0.2006, 0.2817, 0.6336], ["O", "8f", 0.1119, 0.388, 0.9427], ["O", "8f", 0.1732, 0.1825, 0.0343], ["O", "8f", 0.2091, 0.3497, 0.2627], ["N", "8f", 0.1367, 0.3322, 0.5829], ["N", "8f", 0.1652, 0.3045, 0.081]], "relaxed_in": "r²SCAN+rVV10", "starting_structure": "a measured one from the Crystallography Open Database"}, "ground_state": {"method": "r²SCAN+rVV10", "program": "dft", "energy_above_hull_meV_per_atom": 442, "magnetic_order": "none"}, "notes_on_the_results": {"notes": ["Holes, whose edge lies at a point near k = (0.78, 0.05, −0.39): 4.30 mₑ at 7° from the normal to the ab plane, 19.8 along b and 56 at 7° from a, with a harmonic mean of 9.98. Their density-of-states mass, with all bands and valleys, is 14.8 mₑ. At the edge's own wavevector, the next band lies 0.03 eV lower. Among the states within 0.1 eV of the edge, that vertical distance falls to zero.", "HSE06 puts the valence top at zone-boundary point k = (1, 0, 0), so the holes' masses may differ from these."], "on_the_method": {"known_error": "We have no test on crystals of molecules or on bands as narrow as its electrons' and holes', whose masses depend strongly on the functional, and whose real carriers often hop as small polarons."}}, "run_times": {"this_property": ["r²SCAN+rVV10 single point with band energies, 6 runs (52 atoms, 24 k-points): from 7 s (bands at 2 k-points) to 39 s (bands at 320 k-points) on 16 vCPUs (AMD EPYC), summing to 2.6 min.", "BoltzTraP2, band interpolation and Boltzmann transport (52 atoms, 12 bands, 538 irreducible k-points): 7 s on 4 vCPUs (AMD EPYC).", "Together these used 42 vCPU-minutes."]}}